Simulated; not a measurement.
{"formula": "Y7In", "space_group": "Fm-3m", "property": "magnetic ground state among collinear orders", "method": {"name": "r²SCAN", "program": "dft", "known_error": "On metals with no moment on V to Ni or in an f shell in our tests, it told rightly whether a magnet has a net moment or is an antiferromagnet in 4 of 7, gave moments to 7 of 18 that have no magnetic order, and made weak magnets' moments several times too large. Its competing phases and elements may have used any of our builds. Put on one zero, their energies agreed within 0.13 meV per atom in nine of ten, but about one magnetic run in fifty ended in another state."}, "values": {"magnetic_order": "none", "kind_of_order_is_decided_in_this_method": true, "net_moment_μB_per_formula_unit": 0.0}, "structure": {"cell": {"a": 10.022}, "sites": [["Y", "4a", 0, 0, 0], ["Y", "24d", 0, 0.25, 0.25], ["In", "4b", 0.5, 0.5, 0.5]], "relaxed_in": "r²SCAN", "starting_structure": "a calculated one from the Alexandria database"}, "ground_state": {"method": "r²SCAN", "program": "dft", "energy_above_hull_meV_per_atom": 112}, "notes_on_the_results": {"notes": ["No lower state came from starting with parallel spins."]}}